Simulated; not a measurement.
{"formula": "NbFe2Ni8", "space_group": "C2/m", "property": "magnetocrystalline anisotropy and orbital moments", "method": {"name": "r²SCAN with spin–orbit coupling, in the projected form, by second variation, summed by tetrahedra", "program": "dft", "known_error": "On 20 ferromagnetic metals in our tests, given their measured structures and orders, it had the measured easy direction for 16 and the anisotropy constant within a factor of two for 10, but another order can reverse its sign. r²SCAN has no unique form for spins that can tilt. On 60 random magnets with small cells, in the DFT code but with smearing, older PAW data and coarser k-meshes, the spin–orbit part in its multicollinear form, which we trust less, differed from the projected form's by a median of 21%, and had the other sign for 6. In the projected form, second variation came within 10% of self-consistent runs for 56 of the 58 of those that had both."}, "notes": ["The anisotropy field is 2K/M, the magnetic hardness is √(K/μ₀M²), and the bound on the energy product is for a coercivity as large as that field.", "The anisotropy is for 0 K, and includes the dipolar energy. We haven't tested the orbital moments against measurements.", "An element's sites are numbered as they come in the structure.", "The remaining notes are on the crystal's structure and ground state.", "r²SCAN puts the magnetic metals Cr, Fe and Co too low in energy beside many of their compounds, so one that has been made can seem unstable, most of all where that element is among its competing phases.", "r²SCAN can give a metal moments that are too large, or that the real one lacks, and can choose the wrong order."], "values": {"anisotropy_constant_MJ_per_m3": 0.23, "anisotropy_energy_meV_per_magnetic_atom": 0.022, "easy_axis": "b", "hard_axis": "[304]", "direction_is_clear_of_the_k_point_error": true, "anisotropy_field_T": 0.64, "magnetic_hardness_parameter": 0.6, "bound_on_the_energy_product_kJ_per_m3": 160, "spin_magnetisation_T": 0.9, "orbital_moments_μB": {"spins along b": {"Nb": -0.008, "Fe": 0.053, "Ni1": 0.041, "Ni2": 0.032, "Ni3": 0.031, "Ni4": 0.021}, "spins along [−0.17 0 1]": {"Nb": -0.005, "Fe": 0.055, "Ni1": 0.043, "Ni2": 0.041, "Ni3": 0.027, "Ni4": 0.019}}}, "structure": {"cell": {"a": 12.862, "b": 3.561, "c": 5.677, "beta": 105.8}, "sites": [["Nb", "2a", 0, 0, 0], ["Fe", "4i", 0.2761, 0, 0.3553], ["Ni", "4i", 0.0951, 0, 0.459], ["Ni", "4i", 0.1846, 0, 0.9141], ["Ni", "4i", 0.3588, 0, 0.8101], ["Ni", "4i", 0.4546, 0, 0.2798]], "relaxed_in": "r²SCAN", "starting_structure": "a calculated one from the Alexandria database"}, "ground_state": {"method": "r²SCAN", "program": "dft", "energy_above_hull_meV_per_atom": 78, "magnetic_order": "ferromagnetic"}, "notes_on_the_results": {"notes": ["Spin–orbit coupling is added to the collinear state by second variation. In r²SCAN the spin moments within atomic spheres are Nb −0.14, Fe 3.13, Ni1 0.65, Ni2 0.59, Ni3 0.54, Ni4 0.30 μB. The magnetic atoms are taken to be those of Fe, Ni1, Ni2 and Ni3.", "The easiest direction is b. Spins along [−0.17 0 1] cost 0.0222 meV per magnetic atom more, and along [304], the hardest, 0.1059. The barrier between the first two is K = 0.227 MJ/m³, to within about 0.017 from the k-points and how they are summed.", "In meV per magnetic atom, the energy along [−0.17 0 1] less that along b is made of +0.0177 from spin–orbit coupling in second variation with smearing, +0.0005 from removing the smearing and +0.0041 from the dipolar fields between the atoms (without a sample's shape). Half the change in each element's spin–orbit energy is Nb −0.0046, Fe +0.0021, Ni +0.0202. That splits what two elements cause together equally between them, and would add up to the first part if second order were exact.", "Orbital moments are means over a site's atoms, projected on orthogonalised (Löwdin) atomic orbitals, in second variation, and positive where parallel to the atom's spin.", "The dipolar part is summed over the spin density of the run without spin–orbit coupling. It leaves out each atom's field on itself, taking an atom to be all the points that lie nearest to it. With touching spheres as the atoms, it would be +0.0040 meV per magnetic atom, in place of +0.0041.", "In its projected form, r²SCAN sees the spin density only along the direction that is being tested, so a tilt of the spins away from that direction has no exchange field.", "The finest k-mesh has 2,688 points. The directions' energies are summed on it by tetrahedra, which have no smearing but converge more slowly with the k-mesh. The density, the spin and orbital moments and the elements' shares have a Gaussian smearing of 0.1 eV. The PAW data and the cutoff, of 561 eV, are the defaults of the DFT code."]}, "run_times": {"this_property": ["r²SCAN single point (11 atoms, 336 k-points, spin-polarised): 35 s on 8 vCPUs (Intel Xeon).", "NumPy and SciPy, dipolar sum over the spin density: 4 s on 8 vCPUs (Intel Xeon).", "r²SCAN single point with force-theorem magnetic anisotropy, continued from the converged state (11 atoms, 336 k-points, 2,688-point k-mesh for the non-self-consistent bands, spin-polarised): 6.0 min on 8 vCPUs (Intel Xeon).", "Together these used 53 vCPU-minutes."]}}